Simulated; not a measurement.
{"material": "amorphous Ge₂₃Se₅₃S₂₄", "nominal_atomic_percent": {"Ge": 23.0, "S": 24.0, "Se": 53.0}, "how_its_cells_were_made": "A learned potential (a NEP) cooled 6 melts of about 100 atoms (starting temperature 1200 K) at 0.7 K/ps, under 0.3 GPa, and another, PET-MAD, annealed them. VASP, in r²SCAN+rVV10 without spin, then relaxed each glass's atoms and volume at 0 K. The melts were cooled under a load, which was chosen to bring six trial glasses near their measured densities. So fast a quench leaves more disorder than a real glass has, and the composition may really crystallise or unmix.", "cell": "Number 6 of 6. One cell's values scatter about the glass's.", "atoms_in_the_cell": {"Ge": 23, "S": 24, "Se": 53}, "structure": {"method": "A learned potential's quench, last relaxed in r²SCAN+rVV10 by our DFT code.", "cubic_cell_side_angstrom": 14.387, "positions_angstrom": {"Ge": [[7.85, 6.95, 6.84], [14.21, 3.93, 12.68], [1.26, 10.32, 0.81], [6.6, 6.17, 0.15], [0.93, 4.02, 4.52], [1.23, 10.58, 8.96], [11.93, 1.58, 14.16], [3.23, 3.46, 11.36], [3.46, 9.91, 3.46], [10.52, 0.68, 8.56], [9.42, 14.09, 12.0], [6.77, 10.33, 13.31], [4.95, 8.18, 5.48], [6.34, 5.63, 3.82], [5.27, 14.31, 6.6], [12.23, 5.15, 5.6], [2.83, 1.41, 5.53], [8.05, 13.14, 7.05], [5.79, 13.51, 12.58], [9.75, 13.65, 0.97], [9.47, 4.2, 8.04], [10.87, 4.9, 13.29], [13.89, 10.46, 11.87]], "S": [[2.97, 9.22, 5.57], [9.78, 12.45, 13.44], [10.79, 10.61, 4.76], [1.43, 2.93, 6.41], [10.92, 1.34, 12.17], [8.57, 1.13, 0.93], [4.74, 5.93, 5.36], [5.09, 12.03, 11.05], [3.2, 5.81, 8.86], [11.87, 14.32, 1.27], [4.99, 9.09, 13.81], [7.37, 0.61, 12.0], [2.35, 7.33, 9.96], [11.74, 6.8, 14.05], [8.98, 11.19, 7.72], [4.55, 4.82, 10.08], [12.26, 4.29, 11.65], [13.92, 9.5, 9.85], [13.76, 8.27, 2.41], [2.16, 1.06, 3.42], [0.45, 5.47, 14.21], [3.97, 0.39, 12.99], [6.27, 12.27, 14.37], [2.48, 8.74, 1.84]], "Se": [[9.99, 13.13, 9.9], [0.57, 10.96, 6.67], [2.79, 12.18, 3.32], [6.23, 8.59, 7.41], [1.32, 9.43, 13.0], [5.5, 7.24, 12.71], [10.98, 3.51, 0.8], [8.86, 10.05, 5.86], [12.88, 1.1, 8.72], [4.99, 5.97, 1.9], [8.24, 6.94, 4.45], [7.23, 4.84, 7.64], [6.57, 14.22, 8.56], [7.43, 4.08, 13.78], [2.96, 13.77, 6.76], [2.49, 12.33, 0.99], [3.58, 1.11, 10.92], [7.44, 3.58, 3.53], [5.84, 2.73, 1.95], [1.25, 6.36, 4.45], [6.55, 0.54, 1.79], [5.75, 9.28, 3.53], [11.78, 7.42, 2.74], [11.67, 9.9, 12.49], [8.79, 5.1, 12.13], [9.21, 2.4, 9.53], [9.87, 7.72, 7.87], [6.51, 12.75, 5.29], [2.39, 3.19, 2.84], [11.62, 7.4, 5.09], [13.54, 10.48, 1.88], [14.25, 1.8, 13.75], [13.08, 3.78, 3.83], [6.96, 10.85, 10.98], [2.5, 5.92, 13.53], [8.79, 9.17, 13.85], [10.46, 5.93, 9.31], [5.07, 2.11, 5.7], [8.75, 12.38, 2.66], [10.54, 3.55, 6.05], [9.86, 0.12, 6.35], [3.58, 3.82, 13.68], [8.12, 7.71, 1.15], [12.1, 7.64, 12.02], [1.56, 12.66, 10.15], [13.72, 5.27, 7.46], [1.03, 4.03, 10.66], [0.79, 6.95, 6.7], [14.01, 12.78, 11.48], [10.05, 10.39, 2.73], [13.01, 12.18, 7.04], [13.52, 0.08, 6.72], [3.25, 9.3, 9.36]]}}, "density": {"method": "The volume that VASP's r²SCAN+rVV10 gave after the learned potential's quench.", "known_error": "It was about 4% under the measured density in 32 chalcogenide glasses and films.", "g_per_cm3": 3.69}, "thermal_conductivity": {"method": "Calculated by the harmonic theory of Allen and Feldman, in r²SCAN+rVV10 without spin, by our plane-wave PAW DFT code. That relaxed the cell's atoms again at its volume, to 0.003 eV/Å, and found its force constants by perturbation theory, at 300 eV and Γ. They were interpolated to 4×4×4 wavevectors, with the long-ranged forces of the Born charges. A mode's diffusivity sums its couplings to the others by the heat flux, and we gave that sum's delta function a Gaussian's standard deviation of 0.46 meV, which is four spacings of the lower half of the modes. The modes have Bose–Einstein statistics, and the structure is frozen at every temperature. Anharmonicity, the long free paths of sound waves, any electrons' heat and a film's interfaces are left out.", "known_error": "It usually reads low, and it failed its check on changes. For about 35 chalcogenide glasses and films at room temperature, it gave a median of about 0.75 of the measured value, and 0.6 to 1.15 for eight in ten. Most bulk selenides read about 0.7, as did Ge₂Sb₂Te₅, the best-measured film, while one laboratory's films and two Te-rich glasses mostly read high. It followed the changes among bulk Ge–Ga–Se glasses, but among like tellurides it did worse than assuming none. Other temperatures are unchecked, and many such glasses soften or crystallise below 600 K.", "at_300_k_w_per_m_k": 0.135, "along_x_y_and_z_at_300_k_w_per_m_k": [0.146, 0.153, 0.105], "by_temperature_w_per_m_k": {"100 K": 0.121, "150 K": 0.128, "200 K": 0.132, "250 K": 0.134, "300 K": 0.135, "400 K": 0.136, "500 K": 0.136, "600 K": 0.137}}, "dielectric_response": {"method": "Perturbation theory in r²SCAN+rVV10 by our DFT code, on one shifted k-point, with the ions' part from the harmonic modes at Γ. One soft mode can dominate that part in a cell.", "known_error": "These weren't checked against measurements, and defect levels in a quenched cell's gap can inflate them. In 99 chalcogenide cells the electronic constant was a median 6% above that of a method in VASP, and the static one 9%.", "electronic_dielectric_constant": 5.71, "static_dielectric_constant": 7.23, "mean_born_charges_e": {"Ge": 2.44, "S": -1.0, "Se": -0.61}}, "run_times": ["r²SCAN+rVV10 relaxation, perturbation theory with a field and Allen–Feldman sums in our DFT code (100 atoms): 926 s on 16 vCPUs (AMD EPYC)."]}